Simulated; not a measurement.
{"formula": "BaSrMgSbP", "space_group": "Cmc2_1", "property": "phonon spectrum", "method": {"name": "harmonic phonons by finite displacements in r²SCAN+rVV10", "program": "The DFT code for the forces and phonopy 4.13 for the interpolation, with our own scripts for the force constants and sums", "known_error": "In our tests of r²SCAN on insulators without moments, the highest optical frequency at Γ, without any longitudinal shift, was typically 1.3% from the measured one (91 crystals) and the entropy at 298 K 1.2% (62), with nine in ten within about 6 and 4%, but one soft polar mode was 30% too low."}, "notes": ["The force constants are from frozen waves at 6 distinct wavevectors, on a superlattice that is at least 9 Å across.", "The LO–TO splitting is from Born charges and ε∞ found by perturbation theory with r²SCAN.", "The optical frequencies at Γ are without the shift of the longitudinal modes.", "On a superlattice under 10 Å across the displacements may be off by 5% or more, since it has few of the long waves on which they rest.", "The sums over the modes are given whether or not the crystal survives to each temperature, and leave out anharmonicity and thermal expansion.", "An instability between the calculated wavevectors could be missed, as could a weak one to a uniform strain.", "The Debye temperature is that of a Debye spectrum with the same mean frequency, and can lie far from the usual one, which rests on the sound waves.", "The dispersion's lines are in the reciprocal axes of the conventional cell, and run from Γ up to the wave that doubles the primitive cell. A point with * is interpolated, which is least sure for the lowest branches, and can make a real mode imaginary. At ζ = 0 the longitudinal modes have their shift for that direction. On a superlattice under 10 Å across, a low mode with * can be off by half or more, as one was in our test of HfVGe.", "Wavevectors q are in the reciprocal axes of the conventional cell. After ≡ comes the shortest equivalent one.", "The values leave out spin–orbit coupling.", "The remaining notes are on the crystal's structure and ground state.", "Without spin–orbit coupling, a narrow gap in r²SCAN+rVV10 of a compound of Sb, Te, Hg or Tl can be too wide as well as too narrow."], "structure": {"cell": {"a": 4.579, "b": 17.342, "c": 8.055}, "sites": [["Ba", "4a", 0, 0.2185, 0], ["Sr", "4a", 0, 0.0365, 0.3668], ["Mg", "4a", 0, 0.4062, 0.2059], ["Sb", "4a", 0, 0.4329, 0.572], ["P", "4a", 0, 0.1592, 0.6277]], "relaxed_in": "r²SCAN+rVV10", "starting_structure": "a calculated one from the Open Quantum Materials Database"}, "values": {"has_imaginary_modes": false, "highest_frequency_cm-1": 316, "optical_frequencies_at_gamma_cm-1": [46, 68, 76, 78, 85, 87, 103, 105, 108, 114, 116, 123, 129, 132, 138, 143, 157, 163, 174, 185, 207, 233, 242, 261, 274, 280, 281], "highest_longitudinal_frequency_at_gamma_cm-1": 316, "frequencies_at_zone_boundary_cm-1": {"q = (0, 0, 1/2)": [32, 32, 51, 51, 63, 63, 84, 84, 87, 87, 105, 105, 115, 115, 125, 125, 132, 132, 150, 150, 173, 173, 198, 198, 255, 255, 272, 272, 280, 280], "q = (1, 0, 0) ≡ (0, 1, 0)": [32, 44, 46, 56, 62, 71, 78, 81, 87, 95, 103, 110, 114, 119, 129, 130, 132, 133, 149, 154, 170, 177, 191, 202, 237, 242, 280, 280, 281, 283], "q = (1, 0, 1/2) ≡ (0, 1, 1/2)": [44, 44, 61, 61, 72, 72, 76, 76, 79, 79, 105, 105, 121, 121, 126, 126, 131, 131, 151, 151, 173, 173, 197, 197, 241, 241, 280, 280, 284, 284], "q = (1/2, 1/2, 1/2)": [48, 48, 75, 75, 82, 82, 84, 84, 93, 93, 103, 103, 109, 109, 132, 132, 137, 137, 174, 174, 202, 202, 219, 219, 234, 234, 266, 266, 268, 268], "q = (1/2, 1/2, 0)": [60, 63, 72, 75, 78, 83, 85, 89, 93, 94, 103, 109, 110, 110, 126, 130, 130, 143, 171, 174, 196, 210, 212, 217, 228, 234, 260, 264, 269, 280]}, "dispersion_cm-1": {"(ζ, 0, 0)": {"ζ = 0": [0, 0, 0, 46, 68, 78, 78, 85, 87, 103, 105, 108, 114, 116, 123, 132, 133, 138, 143, 163, 171, 174, 185, 207, 233, 242, 261, 274, 280, 316], "ζ = 1/2*": [61, 63, 72, 75, 78, 84, 85, 88, 90, 97, 103, 109, 110, 110, 126, 130, 130, 143, 171, 174, 196, 210, 213, 216, 228, 234, 261, 261, 272, 279], "ζ = 1": [32, 44, 46, 56, 62, 71, 78, 81, 87, 95, 103, 110, 114, 119, 129, 130, 132, 133, 149, 154, 170, 177, 191, 202, 237, 242, 280, 280, 281, 283]}, "(0, ζ, 0)": {"ζ = 0": [0, 0, 0, 46, 68, 76, 78, 85, 87, 103, 106, 114, 116, 119, 129, 129, 132, 139, 143, 157, 163, 182, 185, 210, 233, 248, 274, 280, 281, 285], "ζ = 1/2*": [19, 27, 35, 54, 67, 72, 72, 84, 90, 103, 104, 112, 114, 119, 129, 130, 132, 136, 146, 156, 166, 180, 188, 206, 235, 245, 276, 280, 281, 284], "ζ = 1": [32, 44, 46, 56, 62, 71, 78, 81, 87, 95, 103, 110, 114, 119, 129, 130, 132, 133, 149, 154, 170, 177, 191, 202, 237, 242, 280, 280, 281, 283]}, "(0, 0, ζ)": {"ζ = 0": [0, 0, 0, 49, 68, 76, 78, 86, 87, 103, 105, 108, 114, 116, 123, 129, 138, 141, 143, 157, 167, 174, 189, 207, 242, 261, 266, 276, 280, 281], "ζ = 1/4*": [19, 28, 35, 48, 64, 71, 78, 79, 95, 95, 102, 112, 116, 119, 121, 128, 130, 138, 145, 155, 170, 175, 192, 204, 246, 263, 265, 275, 280, 281], "ζ = 1/2": [32, 32, 51, 51, 63, 63, 84, 84, 87, 87, 105, 105, 115, 115, 125, 125, 132, 132, 150, 150, 173, 173, 198, 198, 255, 255, 272, 272, 280, 280]}}, "density_of_states": {"bin_width_cm-1": 20, "percent_of_modes": [0, 2, 7, 11, 14, 13, 12, 3, 8, 4, 6, 5, 5, 5, 5, 0]}, "mean_frequency_cm-1": 146, "mean_frequency_by_element_cm-1": {"Ba": 81, "Sr": 115, "Mg": 219, "Sb": 103, "P": 209}, "debye_temperature_of_the_mean_frequency_K": 279, "widest_gap_cm-1": 7, "branch_groups": [{"branches": 24, "range_cm-1": [0, 221], "kinetic_energy_percent": {"Sb": 25, "Ba": 25, "Sr": 24, "Mg": 13, "P": 13}}, {"branches": 6, "range_cm-1": [228, 316], "kinetic_energy_percent": {"P": 49, "Mg": 46}}], "zero_point_energy_meV_per_atom": 27.1, "vibrational_free_energy_meV_per_atom": {"50 K": 26, "100 K": 21, "200 K": -2, "298 K": -36, "600 K": -184, "1000 K": -439}, "vibrational_entropy_J_per_K_mol_atoms": {"50 K": 5.2, "100 K": 14.5, "200 K": 28.6, "298 K": 37.8, "600 K": 54.8, "1000 K": 67.4}, "isochoric_heat_capacity_J_per_K_mol_atoms": {"50 K": 9.4, "100 K": 17.4, "200 K": 22.4, "298 K": 23.7, "600 K": 24.6, "1000 K": 24.8}, "isochoric_specific_heat_at_298_K_J_per_g_K": 0.295, "mean_on_site_force_constant_N_per_m": {"Ba": 63, "Sr": 77, "Mg": 73, "Sb": 84, "P": 86}, "rms_displacement_along_one_axis_at_298_K_Å": {"Ba": 0.111, "Sr": 0.103, "Mg": 0.106, "Sb": 0.097, "P": 0.103}, "rms_displacement_along_one_axis_at_0_K_Å": {"Ba": 0.042, "Sr": 0.044, "Mg": 0.06, "Sb": 0.039, "P": 0.055}, "rms_displacement_by_axis_at_298_K_Å": {"Ba": {"a": 0.101, "b": 0.108, "c": 0.123}, "Sr": {"a": 0.095, "b": 0.117, "c": 0.096}, "Mg": {"a": 0.099, "b": 0.104, "c": 0.113}, "Sb": {"a": 0.092, "b": 0.101, "c": 0.096}, "P": {"a": 0.089, "b": 0.105, "c": 0.113}}}, "ground_state": {"method": "r²SCAN+rVV10", "program": "dft", "energy_above_hull_meV_per_atom": 19, "magnetic_order": "none"}, "notes_on_the_results": {"notes": ["The zone's boundary is listed only where a wave doubles the cell. The softest mode there has 46% of its kinetic energy on Ba, 29% on Sb and 18% on Sr. Ba moves furthest."]}, "run_times": {"this_property": ["r²SCAN+rVV10 single point (10 atoms, 192 k-points): 46 s on 4 vCPUs (AMD EPYC).", "r²SCAN+rVV10 single point, 80 runs: from 14 s (10 atoms, 192 k-points) to 46 s (20 atoms, 96 k-points) on 16 vCPUs, summing to 44 min.", "r²SCAN DFPT permittivity and Born charges with their ground state (10 atoms, 80 k-points, 640-point k-mesh for the density and further k-points of its own for the field's response): 97 s on 16 vCPUs (AMD EPYC).", "phonopy, phonon spectrum and thermal properties from given force constants (10 atoms): 3 s on 4 vCPUs (AMD EPYC).", "phonopy, phonon density of states from given force constants (10 atoms): 2 s on 4 vCPUs (AMD EPYC).", "phonopy, phonon dispersion from given force constants (10 atoms): 2 s on 4 vCPUs (AMD EPYC).", "Together these used 12 vCPU-hours."]}}